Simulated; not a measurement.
{"formula": "DyPS4", "space_group": "I4_1/acd", "property": "point defect", "of": {"defect": "interstitial S"}, "method": {"name": "r²SCAN supercell at one k-point, searched from several starting structures in PBEsol, corrected for its size, and set against HSE06's band edges", "program": "VASP 6.6.1, with our DFT code for the band edges and the permittivity, and pydefect 0.10.1 for the correction"}, "notes": ["Charges from +2 to −2 were calculated, in a supercell of 48 atoms whose images lie 10.7 Å apart. There, at one mean-value k-point, away from Γ, VASP relaxed 16 defect structures with PBEsol, and then, with r²SCAN, the best at each charge that the defect held. A relaxation stops, often at its first step in the second functional, once it is predicted to gain under 4 meV more in the first or 8 meV in the second, and that gain is counted. One that runs out of steps may have up to 50 meV left. The size correction (after Kumagai and Oba) uses a static permittivity of 10.3 to 11.7 by axis.", "Aligned by the mean electrostatic potential, HSE06's valence-band top lies 0.41 eV below r²SCAN's, and its conduction-band bottom 0.22 eV above r²SCAN's, whose gap is 2.58 eV with the supercell's settings. The 4f electrons of Dy are held in the core, so any band edge, level or trapping that they would bring is left out. Unless it is said below, a deep level stays put while those edges move, so its depth changes by that edge's shift.", "Only its likeliest places were calculated, so a lower one may have been missed. Only the nearest neighbours are listed, so longer bonds may be left out. HSE06 often makes so wide a gap too narrow, by a few tenths of an eV or, in the widest, by over 2 eV, so levels may lie further from one edge or both than is given, and one just inside the true gap may be missed. The edges' error also passes into the formation energies of charged states, and of those with a shallow or localised carrier.", "The remaining notes are on the crystal's structure and ground state.", "Dy is calculated as trivalent, with its 4f electrons held in the core, so their moment and levels are left out. Its PAW file is pslibrary's, regenerated with an added f projector that was set by agreement with VASP.", "The gap in r²SCAN is usually too narrow, but the 4f levels that are left out, above all Pr's and Tb's, can really lie inside a wide gap, and make the real one narrower still."], "caution": "Some of these results are doubtful; see the notes after them.", "values": {"host_band_gap_eV": 3.21, "stable_charges": [2, 0, -2], "further_charges_may_be_stable": true, "transition_levels": [{"charges": "+2/0", "above_valence_band_eV": 0.87, "below_conduction_band_eV": 2.34}, {"charges": "0/-2", "above_valence_band_eV": 2.48, "below_conduction_band_eV": 0.73}], "formation_energy_with_fermi_level_at_valence_band_top_eV": {"+2": -0.39, "+1": 0.51, "0": 1.34, "-2": 6.3}, "formation_energy_with_fermi_level_in_mid_gap_eV": 1.34, "growth_for_these_energies": {"favours_the_defect": "most", "chemical_potentials_from_elements_at_0_K_eV": {"S": 0.0}, "in_equilibrium_with": ["elemental S"]}, "opposite_growth": {"chemical_potentials_from_elements_at_0_K_eV": {"S": -0.53}, "in_equilibrium_with": ["elemental P", "solid Dy₂S₃ (structure by analogy)"], "adds_to_formation_energy_eV": 0.53}}, "structure": {"origin_choice": 2, "cell": {"a": 10.723, "c": 19.05}, "sites": [["Dy", "8a", 0, 0.25, 0.375], ["Dy", "8b", 0, 0.25, 0.125], ["P", "16e", 0.0376, 0, 0.25], ["S", "32g", 0.0661, 0.0042, 0.8394], ["S", "32g", 0.0878, 0.1134, 0.0033]], "relaxed_in": "r²SCAN", "starting_structure": "a measured one from the Crystallography Open Database"}, "ground_state": {"method": "r²SCAN", "program": "our DFT code", "energy_above_hull_meV_per_atom": 0, "magnetic_order_without_4f_moments": "none"}, "notes_on_the_results": {"notes": ["The level (+2/0) takes more than one electron at once, but there the charge +1 lies 0.03 eV higher, so near that a negative U isn't shown. The level (0/−2) takes more than one electron at once (negative U), and there the charge −1 lies 0.30 eV higher with its hole self-trapped (and its self-interaction taken out).", "At a charge of −2, it has 1 P at 2.19 Å and 2 Dy at 2.66 to 2.79 Å, and one S atom has moved 0.9 Å away from it. At a charge of 0, it has 1 S at 2.07 Å. At a charge of +2, it has 2 S at 2.08 Å.", "The following capture's numbers are only for information, and aren't settled, since one of its two states is never stable. At a charge of −1 the defect can capture an electron from the conduction-band bottom, which frees 1.03 eV. The atoms then move, by 4.4 amu^½ Å in mass-weighted distance, and give 0.69 eV to phonons, so the emission peaks at 0.34 eV. Of that relaxation, 0.15 eV is the correction for the cell's size, mostly for the ions' polarisation beyond it. The motion and its forces are only those within the cell. By the forces that set off that motion, the phonons' mean energy is 35 meV, and so the Huang–Rhys factor is 20. That makes the band 0.37 eV wide at half its height in the cold, and 0.48 eV at 300 K. The two states' parabolas cross 0.04 eV up, which is the classical barrier to capture without light. Any error in HSE06's gap passes into these energies. This capture is at the level (−1/−2), 2.18 eV above the valence-band top and 1.03 eV below the conduction-band bottom. That isn't among the levels above, since the state at a charge of −1 misses being stable by 0.30 eV where it comes nearest. In that state the hole traps itself. It is shared by two S, which close from 2.92 to 2.66 Å and hold 38% of its orbital each.", "With the Fermi level at the valence-band top, the formation energy is 4.13 eV at a charge of −1. By these runs that charge is never stable.", "With the Fermi level less than 0.19 eV above the valence-band top, or less than 0.06 eV below the conduction-band bottom, its energy is below zero, so it would form until it had pushed the Fermi level back."], "on_the_method": {"known_error": "This sort of defect wasn't checked systematically, but donors' levels deeper than 0.1 eV were 0.4 eV from measured ones on average, and anion vacancies' 0.6 eV; formation energies were 0.5 eV off for Schottky and Frenkel pairs, nearly all in halides, and a like calculation of neutral oxygen vacancies was 0.8 eV off."}}, "run_times": {"this_property": ["Our DFT code, r²SCAN single point (48 atoms, 16 k-points): 21 s on 4 vCPUs (Intel Xeon).", "Our DFT code, HSE06 single point with band energies (48 atoms, 2×2×2 k-mesh, bands at 2 k-points): 3.8 min on 32 vCPUs (AMD EPYC).", "Our DFT code, r²SCAN single point with band energies (48 atoms, 16 k-points, bands at 4 k-points): 16 s on 16 vCPUs (AMD EPYC).", "Our DFT code, r²SCAN DFPT Γ-point phonons, permittivity and Born charges with their ground state (48 atoms, 16 k-points, 16-point k-mesh for the field's response in a reduced basis): 17 min on 32 vCPUs (AMD EPYC).", "pydefect, finite-size charge corrections, 22 runs: 2 to 4 s each on 4 vCPUs, summing to 56 s.", "Its runs, timed or not, include those on the perfect crystal, and any on an element, but not those behind its hull of competing phases."]}}